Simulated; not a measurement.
{"formula": "Ti5TaAl4", "space_group": "P4/mmm", "property": "plasma frequency and Fermi velocity", "method": {"name": "r²SCAN", "program": "The DFT code and BoltzTraP2 26.3.1", "known_error": "In our tests on 28 metals, its plasma frequencies missed the measured ones by 13% in the median and were mostly too high, most of all in the magnets Fe and FeSn, at 1.7 and 2.6 times the measured."}, "notes": ["BoltzTraP2 interpolated the bands from 330 irreducible k-points. The sums over the Fermi surface are at 300 K, without spin–orbit coupling. The plasma frequency is Drude's, unscreened. All electrons are taken to have one mean free path λ, which isn't calculated. Correlations that make electrons heavier are left out.", "These are the figures of the magnetic order that is given, and can change much with that order.", "The remaining notes are on the crystal's structure and ground state.", "r²SCAN can give a metal moments that are too large, or that the real one lacks, and can choose the wrong order."], "caution": "The crystal's structure or ground state is in some doubt; see the notes after the results.", "values": {"plasma_frequency_eV": 2.84, "rms_fermi_velocity_1e5_m_per_s": 2.94, "resistivity_times_mean_free_path_1e-16_ohm_m2": 20.1, "lowest_plasma_frequency_eV": 0.86, "highest_plasma_frequency_eV": 3.42, "resistivity_times_mean_free_path_along_best_axis_1e-16_ohm_m2": 14.1, "resistivity_times_mean_free_path_along_worst_axis_1e-16_ohm_m2": 136, "spin_polarisation_of_current_percent": -4}, "structure": {"cell": {"a": 3.333, "c": 14.855}, "sites": [["Ti", "1a", 0, 0, 0], ["Ti", "2g", 0, 0, 0.1953], ["Ti", "2g", 0, 0, 0.3973], ["Ta", "1d", 0.5, 0.5, 0.5], ["Al", "2h", 0.5, 0.5, 0.0975], ["Al", "2h", 0.5, 0.5, 0.297]], "relaxed_in": "r²SCAN", "starting_structure": "a calculated one from the Alexandria database"}, "ground_state": {"method": "r²SCAN", "program": "dft", "energy_above_hull_meV_per_atom": 89, "magnetic_order": "ferrimagnetic", "kind_of_order_is_decided_in_this_method": false}, "notes_on_the_results": {"notes": ["The plasma frequency is 3.42 eV in the ab plane and 0.86 along c, with a root mean square of 2.84.", "The resistivity times λ is 14.1 × 10⁻¹⁶ Ω m² in the ab plane and 136 along c, with a harmonic mean of 20.1.", "The mean plasma frequency is 1.96 eV for the majority spin and 2.05 eV for the minority spin, which add in squares. In these sums the two spins have 0.33 and 0.25 states per eV and atom, with root-mean-square velocities of 2.71 and 3.22 × 10⁵ m/s. With one relaxation time, the current's spin polarisation is 4%, in favour of the minority spin.", "The remaining notes are on the crystal's structure and ground state.", "The magnetic order is undecided, since the lowest states are too close to rank with confidence."]}, "run_times": {"this_property": ["r²SCAN single point with band energies, 5 runs (10 atoms, 512 k-points, spin-polarised): from 15 s (bands at 128 k-points) to 39 s (bands at 330 k-points) on 16 vCPUs, summing to 1.8 min.", "BoltzTraP2, band interpolation and Boltzmann transport, 3 runs (10 atoms): from 4 s (18 bands, 63 irreducible k-points) to 5 s (19 bands, 330 irreducible k-points) on 4 vCPUs (Intel Xeon), summing to 14 s.", "Together these used 30 vCPU-minutes."]}}